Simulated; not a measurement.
{"formula": "Ba(BF4)2", "space_group": "C2/m", "property": "point defect", "of": {"defect": "Na on Ba's site"}, "method": {"name": "r²SCAN supercell at one k-point, searched from several starting structures in PBEsol, relaxed in VASP, given its energies by single points in our DFT code, corrected for its size, and set against HSE06's band edges", "program": "VASP 6.6.1 for the supercells' structures, with our DFT code for their energies, our DFT code for the band edges and the permittivity, and pydefect 0.10.1 for the correction", "known_error": "Twenty-four acceptors' levels were 0.26 eV from measured ones on average, and mostly too deep, and localised holes were up to 0.8 eV too deep; formation energies were 0.5 eV off for Schottky and Frenkel pairs, nearly all in halides, and a like calculation of neutral oxygen vacancies was 0.8 eV off. All those tests but the oxygen vacancies' had VASP's energies for the supercells, and not our DFT code's. The cells weren't relaxed again in our DFT code, which would usually change the energies only slightly. A capture's relaxation and emission peak are more sensitive to that."}, "notes": ["Charges from +1 to −1 were calculated, in a supercell of 55 atoms whose images lie 9.5 Å apart. There, at one mean-value k-point, away from Γ, VASP relaxed nine defect structures with PBEsol, and then, with r²SCAN, the best at each charge that the defect held. A relaxation stops, often at its first step in the second functional, once it is predicted to gain under 4 meV more in the first or 8 meV in the second, and that gain is counted. One that runs out of steps may have up to 50 meV left. The size correction (after Kumagai and Oba) uses a static permittivity of 5.1 to 7.6 by axis.", "The remaining notes are on the crystal's structure and ground state.", "The gap of a halide in r²SCAN is typically 25 to 35% too narrow, by our tests."], "caution": "Some of these results are doubtful; see the notes after them.", "structure": {"cell": {"a": 12.531, "b": 5.024, "c": 4.746, "beta": 111.95}, "sites": [["Ba", "2a", 0, 0, 0], ["B", "4i", 0.3481, 0, 0.2873], ["F", "4i", 0.2293, 0, 0.1421], ["F", "4i", 0.4004, 0, 0.0686], ["F", "8j", 0.1153, 0.2711, 0.5345]], "relaxed_in": "r²SCAN", "starting_structure": "a measured one from the Crystallography Open Database"}, "values": {"host_band_gap_eV": 10.63, "stable_charges": [0, -1], "further_charges_may_be_stable": true, "transition_levels": [{"charges": "0/-1", "above_valence_band_eV": 3.17, "below_conduction_band_eV": 7.45, "kind": "hole localised at the defect"}], "formation_energy_with_fermi_level_at_valence_band_top_eV": {"0": 0.48, "-1": 3.65}, "formation_energy_with_fermi_level_in_mid_gap_eV": -1.66, "growth_for_these_energies": {"favours_the_defect": "most", "chemical_potentials_from_elements_at_0_K_eV": {"Na": -5.99, "Ba": -12.35}, "in_equilibrium_with": ["F₂ gas at 1000 K and 1 bar", "solid BF₃ from the Materials Project", "solid NaBF₄ from the Materials Project"]}, "unpaired_electrons": {"0": 1, "-1": 0}, "capture_of_a_carrier": {"charge_before": 0, "captures": "electron", "zero_phonon_line_eV": 7.45, "relaxation_energy_eV": 4.18, "mean_phonon_energy_meV": 35, "huang_rhys_factor": 118.5, "classical_barrier_to_nonradiative_capture_eV": 0.64, "emission_peak_if_radiative_eV": 3.27, "emission_width_at_300_K_eV": 1.17}}, "ground_state": {"method": "r²SCAN", "program": "our DFT code", "energy_above_hull_meV_per_atom": 0, "magnetic_order": "none"}, "notes_on_the_results": {"notes": ["Aligned by the mean electrostatic potential, HSE06's valence-band top lies 1.16 eV below r²SCAN's, and its conduction-band bottom 0.30 eV above r²SCAN's, whose gap is 9.16 eV with the supercell's settings. Unless it is said below, a deep level stays put while those edges move, so its depth changes by that edge's shift.", "The formation energies and levels are from single points in our DFT code with r²SCAN, at the same k-point, on the structures that VASP relaxed: the perfect cell's and the defect's at charges of 0 and −1, and also as the trapped hole distorts it. The elements' energies are our DFT code's too, as the chemical potentials are. The structures, the spins, the orbitals that decide which states count and the relaxation that follows a capture are VASP's. So are r²SCAN's own gap and band edges above, and the energy by which the perfect crystal traps a carrier, which therefore compares only roughly with the energies here.", "At the level (0/−1) the hole is localised on a single F (one with 1 B and 1 Na neighbours). Its energy is taken from the orbital that it empties, in the distorted cell with that orbital filled, since r²SCAN would spread it out, and moves with the valence-band top from r²SCAN to HSE06. It isn't known whether the defect can turn positive, since no starting structure put a second hole into the first one's distortion.", "At a charge of −1, it has 6 F at 2.38 to 2.80 Å, where Ba had 10 F at 2.69 to 2.88 Å (of which 4 F are now 3.07 to 3.53 Å away), and lies 0.6 Å off the site. At a charge of 0 the defect has the localised hole. 95% of its orbital is on one F. The F's bond to B, of 1.38 Å, lengthens by 1.08 Å, and its bond to Na, of 2.61 Å, shortens by 0.24 Å. The angle between those two bonds opens from 162° to 171°. A bond breaks between one B and one F, which part from 1.38 to 2.46 Å.", "At a charge of 0 the defect can capture an electron from the conduction-band bottom, which frees 7.45 eV. The atoms then move, by 11.4 amu^½ Å in mass-weighted distance, and give 4.18 eV to phonons, so the emission peaks at 3.27 eV. Of that relaxation, 0.85 eV is the correction for the cell's size, mostly for the ions' polarisation beyond it. The motion and its forces are only those within the cell. By the forces that set off that motion, the phonons' mean energy is 35 meV, and so the Huang–Rhys factor is 118. That makes the band 0.90 eV wide at half its height in the cold, and 1.17 eV at 300 K. The two states' parabolas cross 0.64 eV up, which is the classical barrier to capture without light. Any error in HSE06's gap passes into these energies. Stiff modes rule the phonons' mean energy, so the Huang–Rhys factor is a lower bound. The electron is taken from its band's edge, though by this method it first traps itself in this crystal, by 0.93 eV, which would lower the zero-phonon line by as much. In our tests in GaN, this method's emission peaks were 0.15 to 0.9 eV too low.", "By this method a hole also traps itself in the perfect crystal, by 2.27 eV, so no more than the rest of its depth binds it to the defect.", "F₂ is taken as no richer than at 1000 K and 1 bar, and all else is at 0 K. With the Fermi level less than 6.97 eV below the conduction-band bottom its energy is below zero, so it would form until it had pushed the Fermi level back.", "Only the nearest neighbours are listed, so longer bonds may be left out. HSE06 often makes so wide a gap too narrow, by a few tenths of an eV or, in the widest, by over 2 eV, so levels may lie further from one edge or both than is given, and one just inside the true gap may be missed. The edges' error also passes into the formation energies of charged states, and of those with a shallow or localised carrier."]}, "run_times": {"this_property": ["Our DFT code, r²SCAN single point, 5 runs: from 7 s (11 atoms, 64 k-points) to 90 s (55 atoms, 1 k-point, spin-polarised) on 4 vCPUs, summing to 3.3 min.", "Our DFT code, HSE06 single point with band energies (11 atoms, 32 k-points, bands at 1 k-point): 20 s on 16 vCPUs (AMD EPYC).", "Our DFT code, r²SCAN single point with band energies, 2 runs (11 atoms, 147 k-points): 12 s (bands at 4 k-points) and 20 s (bands at 15 k-points) on 4 vCPUs.", "Our DFT code, r²SCAN DFPT Γ-point phonons, permittivity and Born charges with their ground state (11 atoms, 64 k-points, further k-points of its own for the field's response): 14 s on 16 vCPUs (AMD EPYC).", "pydefect, finite-size charge corrections, 24 runs: 2 to 3 s each on 4 vCPUs, summing to 52 s.", "Its runs, timed or not, include those on the perfect crystal, and any on an element, but not those behind its hull of competing phases."]}}